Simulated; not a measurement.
{"material": "amorphous Zn₇₇Ge₁₃W₁₀ oxide", "nominal_atomic_percent": {"Ge": 5.58, "O": 57.08, "W": 4.29, "Zn": 33.05}, "how_its_cells_were_made": "The learned potential PET-MAD-S 1.6 cooled 6 melts of about 101 atoms (starting temperature 2200 to 2700 K) at 47 to 59 K/ps, with its pressure corrected to DFT's, to 45% of their starting temperature, and then to 300 K in a few ps. VASP, in r²SCAN+rVV10 without spin, then relaxed each glass's atoms and volume at 0 K. Springs kept the hot anions from pairing. So fast a quench leaves more disorder than a real glass has, and the composition may really crystallise or unmix.", "cell": "Number 3 of 6. One cell's values scatter about the glass's.", "atoms_in_the_cell": {"Ge": 6, "O": 58, "W": 4, "Zn": 34}, "structure": {"method": "A learned potential's quench, last relaxed in r²SCAN+rVV10 by our DFT code.", "cubic_cell_side_angstrom": 10.761, "positions_angstrom": {"Ge": [[6.26, 8.68, 1.48], [0.07, 0.42, 6.49], [1.55, 6.51, 5.55], [5.76, 2.73, 3.65], [3.7, 1.43, 10.08], [0.57, 2.61, 9.46]], "O": [[5.54, 9.3, 8.12], [1.44, 1.08, 7.3], [1.94, 7.78, 4.36], [8.25, 5.69, 4.33], [3.97, 1.02, 8.37], [3.32, 0.15, 0.57], [7.84, 1.99, 1.16], [9.84, 1.8, 8.92], [9.09, 4.18, 6.49], [7.51, 9.44, 0.47], [5.6, 1.23, 10.29], [6.19, 6.8, 5.87], [4.59, 6.55, 2.71], [2.14, 7.68, 1.24], [3.49, 0.5, 5.11], [6.39, 4.11, 2.77], [2.14, 9.12, 9.34], [3.63, 3.13, 10.63], [4.76, 3.24, 4.98], [4.72, 8.82, 4.78], [4.67, 2.02, 2.46], [10.75, 3.05, 0.31], [10.74, 5.64, 1.61], [1.46, 6.18, 9.94], [10.28, 8.05, 10.33], [9.7, 8.28, 4.69], [8.64, 6.86, 7.05], [2.64, 9.02, 6.59], [0.85, 10.58, 4.96], [3.12, 5.7, 5.59], [4.13, 6.49, 8.56], [10.46, 10.71, 0.24], [1.59, 3.01, 5.29], [0.34, 5.56, 4.71], [5.01, 8.11, 0.37], [6.54, 4.6, 6.87], [7.08, 6.72, 9.31], [1.09, 3.77, 8.29], [7.07, 7.85, 2.81], [1.79, 1.41, 9.87], [1.02, 6.84, 7.18], [8.03, 5.51, 1.07], [6.85, 1.63, 7.32], [10.46, 8.11, 2.14], [9.55, 5.51, 9.48], [9.17, 10.51, 2.92], [5.78, 4.76, 10.63], [7.12, 1.77, 4.15], [10.28, 9.85, 7.53], [9.74, 3.29, 3.27], [1.7, 1.93, 2.38], [2.55, 9.84, 3.09], [7.67, 3.63, 9.34], [7.58, 9.64, 5.74], [2.4, 4.62, 2.69], [5.71, 10.15, 2.3], [4.0, 3.8, 7.65], [9.55, 1.51, 5.99]], "W": [[7.89, 5.56, 6.11], [7.88, 5.33, 10.05], [0.58, 6.98, 0.56], [3.08, 9.53, 4.88]], "Zn": [[5.88, 0.36, 8.46], [6.7, 0.46, 1.01], [4.66, 5.65, 6.82], [7.67, 0.79, 5.74], [6.03, 8.71, 6.41], [8.55, 2.65, 7.74], [5.71, 7.1, 4.07], [2.4, 2.83, 7.1], [9.22, 8.62, 6.5], [8.79, 1.6, 3.02], [0.57, 3.73, 2.09], [9.32, 1.59, 0.07], [2.67, 10.43, 7.95], [9.31, 9.39, 1.17], [5.46, 2.87, 6.84], [5.46, 5.41, 1.59], [2.47, 7.47, 8.38], [3.99, 0.21, 2.44], [3.24, 8.97, 0.21], [2.71, 6.61, 2.83], [3.03, 4.09, 4.49], [1.82, 1.41, 4.23], [8.09, 9.17, 3.89], [5.48, 7.77, 9.24], [10.48, 3.62, 5.12], [1.29, 0.72, 0.97], [8.3, 4.44, 2.69], [0.11, 9.43, 3.57], [0.31, 5.52, 8.36], [3.2, 3.15, 1.75], [10.01, 6.74, 3.56], [0.19, 9.7, 9.38], [4.17, 4.65, 9.41], [6.41, 2.93, 0.02]]}}, "density": {"method": "The volume that VASP's r²SCAN+rVV10 gave after the learned potential's quench.", "known_error": "It was 4% from the measured density (root mean square) in 45 oxide glasses and dense films.", "g_per_cm3": 5.76}, "thermal_conductivity": {"method": "Calculated by the harmonic theory of Allen and Feldman, in r²SCAN+rVV10 without spin, by our plane-wave PAW DFT code. That relaxed the cell's atoms again at its volume, to 0.003 eV/Å, and found its force constants by perturbation theory, at 500 eV and Γ. They were interpolated to 4×4×4 wavevectors, with the long-ranged forces of the Born charges. A mode's diffusivity sums its couplings to the others by the heat flux, and we gave that sum's delta function a Gaussian's standard deviation of 0.94 meV, which is four spacings of the lower half of the modes. The modes have Bose–Einstein statistics, and the structure is frozen at every temperature. Anharmonicity, the long free paths of sound waves, any electrons' heat and a film's interfaces are left out.", "known_error": "It usually reads low, and it failed its check on films. For about 55 bulk oxide glasses at room temperature, it gave a median 0.8 of the measured value, and 0.65 to 1.1 for eight in ten. About a quarter of those were measured as diffusivities, which we multiplied by our own heat capacities. For 19 oxide and nitride films the median was 0.8 too, but that range was 0.5 to 1.6, and it predicted the changes between one laboratory's films no better than assuming none. In–Zn and In–Ga–Zn oxides read 0.45 to 0.75, and no oxide of Hf or Zr could be checked. Other temperatures are nearly unchecked, and the cold values can be much lower still, as Si₃N₄'s was at 100 K.", "at_300_k_w_per_m_k": 0.678, "along_x_y_and_z_at_300_k_w_per_m_k": [0.67, 0.653, 0.711], "by_temperature_w_per_m_k": {"100 K": 0.421, "150 K": 0.528, "200 K": 0.597, "250 K": 0.645, "300 K": 0.678, "400 K": 0.719, "500 K": 0.741, "600 K": 0.755}}, "dielectric_response": {"method": "Perturbation theory in r²SCAN+rVV10 by our DFT code, on a shifted 2×2×2 mesh, with the ions' part from the harmonic modes at Γ. One soft mode can dominate that part in a cell.", "known_error": "These weren't themselves checked against measurements. In 356 oxide cells both constants were a median 2% above those of a method in VASP, whose static constant erred by about 25% against measured oxides. That one was 1.6 to 1.8 times too high for five of nine films with much La or Zr, and only 0.4 to 0.6 of the four highest measured constants, those of Nb₂O₅, SrTa₂O₆, LaLuO₃ and a bismuth borate.", "electronic_dielectric_constant": 3.92, "static_dielectric_constant": 13.6, "mean_born_charges_e": {"Ge": 3.28, "O": -1.97, "W": 5.12, "Zn": 2.17}}, "run_times": ["r²SCAN+rVV10 relaxation, perturbation theory with a field and Allen–Feldman sums in our DFT code (102 atoms): 614 s on 16 vCPUs (AMD EPYC)."]}